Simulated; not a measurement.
{"formula": "Ho3Au3Sb4", "space_group": "I-43d", "property": "electric field gradients and quadrupole couplings", "method": {"name": "r²SCAN", "program": "our DFT code", "known_error": "In our tests on 74 crystals, 83 quadrupole couplings of various elements lay typically 10% from the measured ones, and within 25% four times in five, though small ones can be far off."}, "notes": ["The gradients are for atoms at rest. Vzz is the tensor's principal value of largest size. A coupling is the size of eQVzz/h, for the isotope's tabulated quadrupole moment Q (Stone, IAEA, INDC(NDS)-0833, 2021). The gradients are calculated with harder PAW data than usual, which can change the gradients at elements other than Au by about a tenth.", "Spin–orbit coupling is left out, which can move the gradients at and beside Au and Sb. In our tests it moved some heavy elements' by next to nothing, and Bi's in Bi₂Se₃ by over half.", "Any hyperfine field from the 4f moments of Ho is left out.", "The remaining notes are on the crystal's structure and ground state.", "Ho is calculated as trivalent, with its 4f electrons held in the core, so their moment and levels are left out. Its PAW file is pslibrary's, regenerated with an added f projector that was set by agreement with VASP.", "The ground state's values with spin–orbit coupling are our DFT code's without it, plus the changes that VASP finds in r²SCAN, since our DFT code can't add it with our PAW files that hold 4f electrons in the core."], "caution": "The crystal's structure or ground state is in some doubt; see the notes after the results.", "structure": {"cell": {"a": 9.854}, "sites": [["Ho", "12a", 0.375, 0, 0.25], ["Au", "12b", 0.875, 0, 0.25], ["Sb", "16c", 0.0878, 0.0878, 0.0878]], "relaxed_in": "r²SCAN", "starting_structure": "a calculated one from the Materials Project"}, "values": {"sites": {"Ho": {"Vzz_1e21_V_per_m2": null}, "Sb": {"Vzz_1e21_V_per_m2": -23.1, "asymmetry": 0.0, "isotope": "121Sb", "quadrupole_coupling_size_MHz": 303, "highest_NQR_line_MHz": 90.9}}}, "ground_state": {"method": "r²SCAN", "program": "our DFT code", "energy_above_hull_meV_per_atom": 0, "magnetic_order_without_4f_moments": "none"}, "notes_on_the_results": {"notes": ["In 10²¹ V/m², Vzz comes out as +4.98 (asymmetry 0.00) at Ho. That isn't given as a value, since the 4f electrons are frozen as a round shell, which leaves out their own gradient.", "Among the atoms of Au, Vzz lies along 3 different directions.", "By Löwdin's projections, Au's d orbitals hold 9.57 electrons, and dxy + dx²−y² − (dxz + dyz)/2 − dz² is +0.03, with z along the axis of Vzz. These counts move charge from anions to cations, so they compare only between sites with like neighbours, and to about 0.03 electron. A positive imbalance makes Vzz more positive, but uneven p orbitals, which aren't counted, often outweigh it.", "The remaining notes are on the crystal's structure and ground state.", "Without spin–orbit coupling, a narrow gap in r²SCAN of a compound of Sb, Te, Hg or Tl can be too wide as well as too narrow."]}, "run_times": {"this_property": ["Our DFT code, r²SCAN single point with electric field gradients (20 atoms, 5×5×5 k-mesh, 800 eV cutoff): 97 s on 4 vCPUs (AMD EPYC).", "Our DFT code, r²SCAN single point (20 atoms, 5×5×5 k-mesh): 48 s on 4 vCPUs (AMD EPYC).", "Together these used 9.7 vCPU-minutes."]}}